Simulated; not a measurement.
{"molecule": "RhCp(PMe3)", "what": "The cross section and rate for the ionisation of (cyclopentadienyl)(trimethylphosphine)rhodium by electrons, with its polarisability, in the gas", "formula": "C8H14PRh", "ligands": {"Cp": "cyclopentadienyl", "PMe3": "trimethylphosphine"}, "about": "Each species is calculated as one molecule in vacuum, in its lowest form found. Molecules are chosen to fill series, and some have never been made.", "series": ["The ions of MCp(PMe3), in the gas", "The ions of RhCpL (L neutral), in the gas"], "method": {"structure": "The lowest form found of the neutral, a triplet, from starts that the learned potential OrbMol-v2 proposed. It was relaxed in ωB97X-D3(BJ), in PySCF.", "cross_section": "The binary-encounter-Bethe (BEB) model of Kim and Rudd (Phys. Rev. A 50, 3954), a formula with no fitted constant, on the binding and kinetic energies of Hartree–Fock orbitals from PySCF 2.15.1. Those are in def2-TZVP. The level with the largest share (84%) of the orbital that ωB97X-D3(BJ)'s ion lacks is moved to ωB97M-V's vertical ionisation energy, as is any that lies above that, and the others keep Hartree–Fock's energies, which are often too deep. The rates depend strongly on those levels, so they're rougher than the peak. It's the total over all the ions that a collision gives, but leaves out excitation followed by autoionisation. Orbitals of like energies are listed together. Atoms beyond Ne have that basis uncontracted, and SBKJC core potentials, after Huo and Kim (Chem. Phys. Lett. 319, 576). Ionisation from those cores is left out.", "on_G₀W₀'s_levels": "The same sum, on ωB97X-D3(BJ)'s orbitals in that basis, with their binding energies from PySCF's G₀W₀ (density-fitted, by analytic continuation), and with no level moved. Each estimates a band of the photoelectron spectrum, without spin–orbit coupling, though beyond about 20 eV a real band often breaks up into satellites. Levels that DFT puts deeper than 40 eV only keep DFT's energies, and are marked so. A level's make-up is Löwdin's, in the free atoms' orbitals. Each spin has levels of its own, which only roughly stand for the ion's multiplets.", "dipole_and_polarisability": "ωB97M-V without its VV10 term, in PySCF, with all electrons in x2c-TZVPPall and diffuse functions. The polarisability is the electronic part alone, from the dipole in small static fields."}, "checks_against_measurements": ["On 1 measured peak cross section of a transition metal's compound, BEB on Hartree–Fock's levels is off by 0.30 Å² (2.0%), but that is too few to judge. BEB on G₀W₀'s levels is off by 9.7%.", "The rates, and the cross sections away from the peak, aren't checked.", "On 23 measured first photoelectron bands of transition metals' compounds (mostly closed shells), G₀W₀ is off by a mean of 0.25 eV (2.6%) and at most 0.7 eV, which passes the limit of 5% that was set beforehand. Their deeper levels aren't checked.", "On 16 measured polarisabilities (of hydrides, halides, three metallocenes and OsO4), ωB97M-V is off by a mean of 0.31 Å³ (3.6%), which passes the limit of 6% that was set beforehand, as do its trends. It had no case like this one, so this counts as unchecked."], "doubts": ["Some of these results are doubtful; see the notes after them."], "vertical_ionisation_energy_eV": {"ωB97M-V": 5.98, "PBE0-D3(BJ)": 5.95, "r²SCAN-D4": 5.97, "B2GP-PLYP-D3(BJ)": 5.92}, "Hartree–Fock_orbitals_[binding_eV,kinetic_eV,electrons]": [[6.6, 35.5, 1, "moved to the ionisation energy"], [7.1, 37.6, 1], [8.0, 39.2, 1], [8.4, 36.3, 1], [9.2, 36.2, 1], [9.7, 61.7, 2], [10.0, 66.7, 1], [10.9, 68.8, 2], [11.1, 31.0, 1], [11.1, 65.7, 1], [12.3, 61.0, 1], [12.8, 48.4, 1], [13.0, 29.5, 2], [13.1, 33.0, 2], [13.7, 36.6, 4], [14.1, 28.9, 2], [14.5, 33.8, 2], [14.8, 36.7, 2], [14.9, 27.8, 2], [15.4, 26.5, 4], [16.2, 24.1, 4], [16.7, 22.7, 2], [18.7, 26.3, 2], [19.5, 35.4, 4], [20.1, 22.5, 2], [25.5, 41.0, 4], [25.8, 33.6, 4], [28.3, 24.8, 2], [31.2, 38.2, 2], [61.2, 65.0, 3], [65.0, 64.9, 3], [99.0, 43.3, 1], [102.0, 43.1, 1], [305.3, 435.9, 16]], "BEB_cross_section_Å²": {"8 eV": 0.553, "10 eV": 1.63, "12 eV": 3.1, "15 eV": 5.83, "20 eV": 11.9, "30 eV": 20.7, "50 eV": 27.9, "70 eV": 29.4, "100 eV": 28.5, "200 eV": 22.5, "500 eV": 13.2, "1000 eV": 8.01}, "its_peak": {"eV": 72, "Å²": 29.4}, "BEB_rate_coefficient_for_Maxwellian_electrons_m³_per_s": {"kT = 2 eV": {"value": 2e-15, "with_the_methods'_highest_and_lowest_ionisation_energies": [2e-15, 2.1e-15]}, "kT = 3 eV": {"value": 1e-14, "with_the_methods'_highest_and_lowest_ionisation_energies": [1e-14, 1e-14]}, "kT = 5 eV": {"value": 5e-14, "with_the_methods'_highest_and_lowest_ionisation_energies": [5e-14, 5e-14]}, "kT = 10 eV": {"value": 2.2e-13, "with_the_methods'_highest_and_lowest_ionisation_energies": [2.2e-13, 2.2e-13]}}, "on_G₀W₀'s_levels": {"G₀W₀_levels_[binding_eV,kinetic_eV,electrons,make-up]": [[6.1, 43.7, 1, "44% C 2p, 28% Rh 4d"], [6.5, 47.8, 1, "64% C 2p, 31% Rh 4d"], [7.1, 61.2, 2, "76% Rh 4d"], [7.6, 65.1, 1, "83% Rh 4d"], [7.8, 56.3, 1, "62% Rh 4d"], [8.0, 69.8, 1, "93% Rh 4d"], [8.2, 67.2, 1, "85% Rh 4d"], [8.4, 41.6, 1, "60% C 2p, 30% Rh 4d"], [8.7, 42.0, 1, "66% C 2p, 32% Rh 4d"], [9.1, 45.6, 1, "39% Rh 4d, 37% C 2p"], [9.9, 54.0, 1, "53% Rh 4d, 42% C 2p"], [10.2, 34.5, 1, "35% P 3p, 26% C 2p"], [10.8, 45.5, 1, "41% Rh 4d, 29% C 2p"], [12.0, 30.2, 4, "58% C 2p"], [12.6, 37.1, 4, "78% C 2p"], [12.9, 29.8, 2, "80% C 2p"], [13.2, 33.8, 3, "69% C 2p, 22% H 1s"], [13.4, 35.6, 1, "65% C 2p, 26% H 1s"], [13.8, 28.3, 2, "59% C 2p, 39% H 1s"], [14.3, 26.8, 4, "59% C 2p, 36% H 1s"], [15.0, 24.3, 4, "58% C 2p, 30% H 1s"], [15.4, 22.8, 2, "56% C 2p, 29% H 1s"], [17.0, 26.6, 2, "55% C 2p, 29% H 1s"], [17.4, 36.4, 4, "48% C 2p, 25% C 2s"], [17.9, 23.3, 2, "37% C 2p, 28% P 3s"], [21.9, 41.9, 4, "55% C 2s, 29% C 2p"], [22.6, 34.5, 4, "52% C 2s, 36% H 1s"], [24.4, 24.5, 2, "41% C 2s, 24% H 1s"], [26.3, 38.8, 2, "63% C 2s, 24% C 2p"], [54.6, 65.3, 3, "99% Rh 4p", "DFT's"], [55.9, 65.3, 3, "99% Rh 4p", "DFT's"], [88.6, 43.8, 2, "97% Rh 4s", "DFT's"], [279.5, 435.5, 16, "99% C 1s", "DFT's"]], "BEB_cross_section_Å²": {"8 eV": 0.767, "10 eV": 2.6, "12 eV": 4.67, "15 eV": 8.73, "20 eV": 16.2, "30 eV": 26.4, "50 eV": 34.0, "70 eV": 35.2, "100 eV": 33.8, "200 eV": 26.4, "500 eV": 15.3, "1000 eV": 9.23}, "its_peak": {"eV": 68, "Å²": 35.2}, "BEB_rate_coefficient_for_Maxwellian_electrons_m³_per_s": {"kT = 2 eV": 3e-15, "kT = 3 eV": 1.5e-14, "kT = 5 eV": 6.9e-14, "kT = 10 eV": 2.9e-13}, "agreement": "Its first level, at 6.07 eV, is 1% above ωB97M-V's vertical ionisation energy without its spin–orbit shift. Its peak is 20% above that on Hartree–Fock's levels, and its rate at kT = 3 eV is 45% above theirs."}, "in_ωB97M-V": {"dipole_moment_D": 3.21, "mean_polarisability_Å³": 23.7}, "atoms_in_ωB97X-D3(BJ)_Å": "Rh 0.000 0.000 0.000; C 0.938 -0.854 1.945; C 0.974 -1.849 0.926; C 1.798 -1.368 -0.138; C 2.273 -0.071 0.232; C 1.743 0.246 1.515; H 0.407 -0.929 2.893; H 0.477 -2.818 0.964; H 2.066 -1.917 -1.041; H 2.945 0.556 -0.354; H 1.934 1.160 2.077; C -3.383 0.825 0.485; P -1.663 1.440 0.514; C -1.529 2.083 2.215; C -1.816 2.982 -0.454; H -3.639 0.509 -0.536; H -4.098 1.595 0.817; H -3.462 -0.052 1.143; H -2.348 2.778 2.456; H -0.565 2.600 2.326; H -1.545 1.238 2.918; H -0.861 3.527 -0.417; H -2.620 3.629 -0.068; H -2.024 2.733 -1.505", "notes_on_the_results": {"doubts": ["The singlet of RhCp(PMe3) lies too close to its triplet to be sure of its spin."]}, "run_times": ["ωB97X-D3(BJ) relaxations of a neutral species, with its vibrations, and its single points in four functionals and with spin–orbit coupling, and its ions at that structure, its Hartree–Fock orbitals and its dipole in small fields, in PySCF (24 atoms): 2,794 s on 16 vCPUs (AMD EPYC).", "ωB97X-D3(BJ) single points of a neutral and its cation, with the neutral's Hartree–Fock orbitals and G0W0 levels, in PySCF (24 atoms): 709 s on 16 vCPUs (Intel Xeon)."]}